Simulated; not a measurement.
{"property": "core-level binding energies and their shifts (XPS)", "surface": "bare Co(0001)", "species": "EtSH (ethanethiol), adsorbed whole. Its S is bonded to 2 Co of the surface.", "structure_from": "r²SCAN+rVV10 in our DFT code relaxed it, after a search with a learned potential. It's the lowest structure found in which the adsorbate stays whole, but the search also met a lower product of a reaction. In that functional it lies at -1.44 eV from the clean slab and the free adsorbate.", "series": ["Core levels after adsorption of H2S and the thiols, RSH, on bare Co(0001), changing the group R", "Core levels after adsorption of ethyl compounds, EtX, on bare Co(0001), changing the head group X", "Core levels after adsorption of EtSH on the close-packed faces of bare metals, changing the metal", "Core levels after adsorption of EtSH on the metals, nitrides and oxides that meet in selective deposition, changing the surface"], "slab": "The slab was cut from the bulk crystal, with 4 atomic layers. The lowest 2 are held at the bulk's places. Here its cell has 64 Co, 2 C, S and 6 H in all, on 0.84 nm², which makes 1.19 of the added species per nm².", "definition": "A binding energy is the energy that takes one electron out of that atom's core shell, with the other electrons relaxed and the nuclei held, as in the main line of an X-ray photoelectron spectrum (XPS). It counts from the Fermi level. For a shift from a gas, the clean face's work function is added. A shift is this line less the other, so that a positive one is a higher binding energy. Its initial-state part is the change in the depth of the shell's Kohn–Sham level without a hole, and its final-state part is the rest, which is negative where the hole is better screened. Satellites, multiplets and vibrations are left out.", "method": "Plane-wave PAW DFT in VASP 6.6.1, in r²SCAN, RPBE and PBEsol, all on that one structure, with a cutoff of 450 eV, real-space projectors, Gaussian smearing of 0.15 eV, a shifted 3×3 mesh, and the Coulomb kernel cut off across the vacuum. The PAW files are Co, C, S_GW and H. Each energy is the difference of two self-consistent total energies, with and without the hole (ΔSCF). The hole is spherical and has no spin, and the rest of the core is frozen. The runs are spin-polarised, with a free moment. The electron goes to the Fermi level. Our own classical correction, for a charge and its mirror image with the calculated dipole, takes out the repulsion of the hole's periodic images. Charges are Bader's, from critic2, and count the hole's own. They're only a rough guide to a shift, since a hole makes its atom's basin swell, and the border between two atoms of one element moves easily. So a species' gain of Bader electrons overstates what the hole draws from the slab, most of all where its atom is bonded to the surface. A bond here is a distance within about 0.4 Å of the sum of two covalent radii.", "scale": "The calculation gives only differences, so each functional is made to match one measured line of each element, which no shift depends on: S 2p3/2 at 170.2 eV in H2S gas (as given by Jolly, 1980); C 1s at 290.84 eV in CH4 gas (as given by Wang and Chong, 2025); Co 2p3/2 at 778.06 eV from the Fermi level in CoTe₂ (as given by Shelke et al., 2025).", "known_errors": "Our lab check was on faces of metals, clean and with atoms or small molecules. r²SCAN missed 19 measured shifts of the substrate's own top atoms by 0.07 eV on average, or 20% of their mean size (RPBE by 0.06 eV and PBEsol by 0.06 eV), and by 0.1 at most, and had the right sign in 15 of the 15 of 0.2 eV or more. It missed 34 binding energies by 0.20 eV on average, or 0.05% (RPBE by 0.26 eV and PBEsol by 0.27 eV), and by 0.7 at most. In a change of those from one species or surface to another it missed by 0.29 eV, or 23% of the changes' mean size. That met our own marks. It had no case like this one, with such a species on this sort of substrate, so these values' errors may be larger. The scale of Co is set in a metallic crystal, and carries over to other materials less well. On such scales r²SCAN's binding energies of gases were off from measurements by -0.1 to +0.1 eV for Sn, -1.2 to -0.3 eV for Ti, -1.1 to -0.3 eV for Cr, +0.3 to +0.4 eV for Fe and +0.2 to +0.9 eV for Co (at most 0.3%), and no other element was tested. A distance between such a line and another element's has that error too, and shifts between like compounds should be surer. On the molecules by which we chose the PAW files, r²SCAN's shifts differed on average from those of all-electron PySCF, whose whole core relaxes, by 0.29 eV for S (6%; 6 molecules; 0.05 eV in the final-state part alone), 0.05 eV for C (1%; 10 molecules; 0.03 eV in the final-state part alone) and 0.04 eV for Co (5%; 2 molecules; 0.17 eV in the final-state part alone). In tests on Al, Cu or Ru, a line moved by 0.02 eV on average and 0.07 at most with the holes twice as far apart, at the same coverage (6 holes, in PBEsol); by 0.01 eV on average and 0.02 at most with a finer k-mesh (6 holes, in PBEsol); by 0.04 eV on average and 0.14 at most with a cutoff of 600 eV and exact projectors (6 holes, in r²SCAN). At the top of a tall species the holes' distance moved one by 0.11 eV. No thicker slab of a metal was tested. No shift of a surface species from a free molecule was checked against measurements, and such a one also has the error of the face's vacuum level. The lines are for this coverage, and include the field of the species in the other cells. In three PBEsol tests outside metals, a quarter of the coverage moved a line by 0.14 to 0.37 eV, or 14 to 27% of the species' change to the vacuum level. A line also depends on its structure: bonds 0.02 Å shorter moved one molecule's Hf 4f by 0.22 eV.", "substrate": {"about": "Its own lines are of a hole in a supercell of 36 atoms of the bulk crystal, at the slab's calculated lattice. The scales' crystals have lattices of their own, so even a pure metal's line can differ a little from the one that sets its scale.", "binding_energy_eV": {"Co 2p3/2": {"r²SCAN": 778.42, "RPBE": 778.29, "PBEsol": 778.35}}, "clean_face's_work_function_eV": {"r²SCAN": 5.01, "RPBE": 4.78, "PBEsol": 5.1}, "work_function_with_the_species_in_r²SCAN_eV": 3.66}, "lines": [{"line": "S 2p3/2", "atom": "S1", "which_is": "S in EtSH, bonded to H and C, and to 2 Co of the surface", "atoms_like_it_with_itself": 1, "bond_lengths_ang": {"H": [1.36], "C": [1.84], "surface Co": [2.19, 2.2]}, "height_over_the_clean_face's_outermost_heavy_atom_ang": 1.9, "binding_energy_eV": {"r²SCAN": 163.87, "RPBE": 163.82, "PBEsol": 163.81}, "shifts": [{"from": "free EtSH's S bonded to H and C", "eV": {"r²SCAN": -0.29, "RPBE": -0.56, "PBEsol": -0.3}, "initial-state_part_in_r²SCAN_eV": 3.02, "final-state_part_in_r²SCAN_eV": -3.31}], "in_r²SCAN": {"bader_charge_without_and_with_the_hole_e": [-0.09, -0.26], "species'_gain_of_bader_electrons_with_the_hole": 0.76, "correction_for_the_hole's_images_already_included_eV": -0.01}}, {"line": "C 1s", "atom": "C2", "which_is": "C in EtSH, bonded to 2 H, C and S", "atoms_like_it_with_itself": 1, "bond_lengths_ang": {"H": [1.09, 1.09], "C": [1.51], "S": [1.84]}, "height_over_the_clean_face's_outermost_heavy_atom_ang": 3.2, "binding_energy_eV": {"r²SCAN": 285.15, "RPBE": 285.09, "PBEsol": 285.09}, "shifts": [{"from": "free EtSH's C bonded to 2 H, C and S", "eV": {"r²SCAN": -1.37, "RPBE": -1.6, "PBEsol": -1.39}, "initial-state_part_in_r²SCAN_eV": 1.48, "final-state_part_in_r²SCAN_eV": -2.85}], "in_r²SCAN": {"bader_charge_without_and_with_the_hole_e": [-0.09, -1.06], "species'_gain_of_bader_electrons_with_the_hole": 0.68, "correction_for_the_hole's_images_already_included_eV": -0.06}}, {"line": "C 1s", "atom": "C3", "which_is": "C in EtSH, bonded to 3 H and C", "atoms_like_it_with_itself": 1, "bond_lengths_ang": {"H": [1.09, 1.09, 1.09], "C": [1.51]}, "height_over_the_clean_face's_outermost_heavy_atom_ang": 3.8, "doubt": "With a hole in every cell the work function is under 2 eV, so the species probably draws too many electrons. In one such test, putting the holes twice as far apart cut those by 30%, and the line by 0.11 eV.", "binding_energy_eV": {"r²SCAN": 285.37, "RPBE": 285.34, "PBEsol": 285.22}, "shifts": [{"from": "free EtSH's C bonded to 3 H and C", "eV": {"r²SCAN": -0.51, "RPBE": -0.73, "PBEsol": -0.59}, "initial-state_part_in_r²SCAN_eV": 1.37, "final-state_part_in_r²SCAN_eV": -1.88}], "in_r²SCAN": {"bader_charge_without_and_with_the_hole_e": [0.04, -1.11], "species'_gain_of_bader_electrons_with_the_hole": 0.5, "correction_for_the_hole's_images_already_included_eV": -0.17}}, {"line": "Co 2p3/2", "atom": "Co4", "which_is": "surface Co bonded to 9 Co, and to S of the species", "atoms_like_it_with_itself": 2, "bond_lengths_ang": {"Co": "2.43 to 2.54", "species S": [2.19]}, "height_over_the_clean_face's_outermost_heavy_atom_ang": 0.1, "doubt": "The atom has a moment, so its measured line is split by the hole's spin, and this is only about the mean of those parts.", "binding_energy_eV": {"r²SCAN": 778.35, "RPBE": 778.2, "PBEsol": 778.24}, "shifts": [{"from": "the substrate's own line", "eV": {"r²SCAN": -0.06, "RPBE": -0.09, "PBEsol": -0.11}, "initial-state_part_in_r²SCAN_eV": -0.19, "final-state_part_in_r²SCAN_eV": 0.13}], "in_r²SCAN": {"bader_charge_without_and_with_the_hole_e": [0.03, -0.05], "moment_without_and_with_the_hole_muB": [1.63, 0.42], "correction_for_the_hole's_images_already_included_eV": 0.0}}], "agreement_of_the_functionals": {"shifts_whose_sign_they_agree_on": 3, "shifts_whose_sign_they_disagree_on": 0, "other_shifts_within_0.1_eV_of_zero_in_one_or_more": 1, "their_mean_span": "0.19 eV, or 34% of the shifts' mean size"}, "clean_face's_top_atoms'_binding_energies_in_r²SCAN_eV": ["Co bonded to 9 Co, 0.0 Å deep: 778.28", "Co bonded to 12 Co, 1.9 Å deep: 778.47"], "structure": {"about": "In Å, with z along the outward normal. The atoms with lines are numbered, and the rest of the species and the slab's nearest atoms follow.", "cell_ang": [[9.853, 0.0, 0.0], [-4.927, 8.533, 0.0], [0.0, 0.0, 21.0]], "atoms": ["S1 0.00 0.00 0.00", "C2 1.20 0.56 1.28", "C3 1.95 -0.60 1.89", "Co4 0.65 -1.08 -1.80", "H 2.67 -0.23 2.62", "H 1.28 -1.30 2.39", "H 2.50 -1.15 1.12", "H 0.62 1.14 2.01", "H 1.86 1.24 0.73", "H -0.88 -0.58 0.86", "Co -0.63 1.12 -1.79", "Co 1.85 -3.18 -1.93", "Co 0.62 -2.46 -3.83", "Co 3.10 -1.05 -1.92", "Co -0.61 -3.19 -1.92", "Co -0.60 -0.32 -3.79", "Co 1.84 -0.34 -3.83", "Co 1.87 1.10 -1.94", "Co -1.88 -1.07 -1.93", "Co 3.08 -2.47 -3.84", "Co -1.84 -2.47 -3.85", "Co 0.60 1.80 -3.83", "Co 3.08 3.22 -1.92", "Co 0.62 3.23 -1.92"]}, "run_times": ["the ground state of a slab in VASP, in PBEsol and then RPBE and then r²SCAN (73 atoms): 6,057 s on 16 vCPUs (AMD EPYC).", "a core hole of a slab in VASP, in PBEsol and then RPBE and then r²SCAN, 4 runs (73 atoms): 3,390 to 7,178 s each on 16 vCPUs (AMD EPYC, Intel Xeon)."]}